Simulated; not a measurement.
{"material": "amorphous SiO₂/largely crystalline HfO₂ with an oxide layer of 75% Ho and 25% Ge", "family": "dipole layers between amorphous silica and largely crystalline hafnia", "design": {"dopant": "Ho", "codopant": "Ge", "share": 25}, "added_cations_1e14_per_cm2": {"Ge": 1.81, "Ho": 5.44}, "method": "Learned potentials made this structure. NEP89 quenched the two films, and PET-MAD relaxed them, and then, with every mass set to 25 u, melted the middle of the stack at 5000 K, held it at 3200 K for 4.5 ps, cooled it to 1400 K in 9 ps and then to 100 K, and relaxed it. r²SCAN in our DFT code at 500 eV (PAW, Γ point, dipole correction) then relaxed it for up to 12 steps, towards 0.12 eV/Å. Atoms tagged 0 stayed where the potentials put them, and those tagged 2 moved as one body. The undoped stacks' and crystalline oxides' values were calculated beforehand in our DFT code, with the same PAW files. A threshold shift is the vacuum step of a blank, which is the same stack with a layer of HfO₂, less this stack's. The learned potential is poor for open 4f shells, so it melted Y in place of Ho, and only the DFT relaxation tells the two apart. There Ho is trivalent, with its 4f electrons held in the core, so their levels are left out of the gap.", "check_against_measurements": "This method missed its check: for six elements, differences between mean shifts were 0.32 V off, where 0.25 was allowed and predicting no change gives 0.44. That supports a large change's direction, and not its size. The other quantities are unchecked. No measured shift was compared for Ge. No measured shift was compared for Ho.", "limits": "There is no silicon channel, gate metal or fixed charge, and the layer was put at the interface by hand. The potentials have no explicit long-range electrostatics. PET-MAD's energies favour large dipoles more than r²SCAN's do, so it probably exaggerates differences between layers. The slab's free faces can set its gap. The melt's height is fixed by an assumed volume for each oxide, which the added thickness mostly repeats.", "note": "This is one small glass. Its step scatters from glass to glass by 0.6 to 1.2 V, depending on the layer, so only the mean of many is a prediction. A state's shares are as our DFT code divides it among the atoms, and another division would give other shares.", "caution": "Some of these results are doubtful; see the notes after them.", "zero_of_the_shifts": "The blank only adds HfO₂ to HfO₂, which should shift nothing, yet its vacuum step lies 0.26 ± 0.05 V from that of the stack with no layer, for an unknown cause. So the zero of these shifts is unsure by about that much, and those from the blank were mostly more negative than the measured ones.", "threshold_shift_of_all_cells_V": {"mean": -0.332, "standard_error": 0.077, "cells": 127, "mean_from_the_stack_with_no_layer": -0.067}, "r2SCAN": {"vacuum_step_hafnia_less_silica_eV": -2.29, "slab_gap_eV": 3.895, "highest_filled_state_shares": {"O": 0.95, "Si": 0.01, "Hf": 0.02, "Ho": 0.01, "Ge": 0.01}, "lowest_empty_state_shares": {"O": 0.39, "Si": 0.0, "Hf": 0.61, "Ho": 0.0, "Ge": 0.0}, "threshold_shift_V": 0.667, "largest_force_left_eV_per_angstrom": 0.115, "dopants": {"Ge": {"effective_coordination_number": 3.96, "oxygen_bond_angstrom": 1.748, "share_of_its_oxygens_on_Si": 0.12, "share_of_its_oxygens_on_Hf": 0.38}, "Ho": {"effective_coordination_number": 4.78, "oxygen_bond_angstrom": 2.234, "share_of_its_oxygens_on_Si": 0.35, "share_of_its_oxygens_on_Hf": 0.52}}, "Si_O_Si_bridges": 43, "oxygens_on_one_Si": 10, "O_O_bonds": 0}, "structure_from_the_learned_potentials": {"cell_angstrom": [10.5, 10.5, 29.0], "elements": "O Si O Si O O O Si Si Si Si O O O O O O O Si O O O O O O O O Si Si O O O Si Si Si Si O O O O O Si O Si Si O O Si O O O Si Si Si O O Si O O O O O O O O O O Si Si O O Si O O O O Hf O Hf O Hf O O O O O O O Hf O O O O Hf O Hf Hf Hf Hf Hf O O O O O O O O Hf Hf O O O O O O O O Hf Hf O O Hf O Hf O O Hf O Hf O Hf O O Hf O Hf O Hf Hf O Hf O O Ho Ho Ho O O Ho O O Ho O Ge O Ge Ho O O O O O O O", "tags": "111000110111011110001100110111010010110011110001111000000001000001000001122112111111121221121221221122221211112111222112122222222112112122121122111111111111111111111", "positions_angstrom": [[10.497, 4.103, 14.047], [2.013, 9.103, 17.942], [6.213, 2.426, 9.678], [8.991, 2.382, 6.33], [5.299, 9.043, 7.23], [9.316, 6.219, 5.244], [0.692, 8.106, 18.238], [9.386, 2.289, 11.114], [4.609, 7.704, 7.812], [0.354, 4.739, 10.17], [5.165, 2.302, 10.955], [1.969, 0.18, 10.694], [9.418, 9.768, 7.592], [0.361, 1.905, 11.623], [7.138, 5.241, 9.736], [4.884, 8.632, 12.127], [4.368, 5.16, 9.467], [3.86, 3.095, 8.118], [1.38, 1.75, 6.689], [6.755, 5.609, 5.237], [1.455, 0.524, 13.563], [4.6, 7.859, 9.438], [10.026, 8.776, 5.243], [5.055, 3.831, 5.978], [5.379, 3.855, 11.468], [8.559, 1.307, 10.098], [8.08, 2.36, 7.684], [4.437, 7.563, 11.026], [1.696, 6.543, 12.216], [0.735, 7.818, 12.24], [10.437, 7.407, 7.442], [8.486, 2.618, 12.411], [5.292, 5.45, 5.91], [2.692, 6.386, 6.261], [2.754, 1.019, 9.498], [8.342, 5.941, 8.87], [5.579, 6.385, 11.376], [9.864, 5.83, 9.482], [0.071, 2.704, 6.603], [8.96, 0.892, 5.626], [1.77, 4.284, 9.501], [0.966, 0.461, 12.02], [9.755, 3.57, 10.214], [9.94, 8.489, 11.496], [9.948, 10.167, 6.094], [8.339, 5.241, 7.429], [8.464, 3.611, 5.411], [7.422, 1.606, 8.971], [8.593, 7.728, 11.895], [10.112, 10.027, 11.998], [2.982, 6.927, 11.3], [4.161, 2.634, 6.596], [5.199, 0.071, 7.744], [8.218, 5.172, 5.81], [0.951, 0.298, 6.091], [2.693, 2.35, 5.924], [10.4, 7.28, 5.811], [2.547, 5.174, 7.354], [3.906, 0.121, 8.723], [10.26, 8.62, 9.882], [8.208, 7.57, 8.711], [5.4, 6.366, 7.277], [3.919, 6.022, 5.227], [6.625, 0.3, 8.452], [1.715, 1.569, 8.253], [3.623, 2.102, 10.4], [4.995, 1.237, 6.618], [9.597, 8.398, 8.442], [3.162, 4.442, 8.682], [3.12, 7.67, 7.155], [1.366, 6.71, 5.41], [5.678, 5.046, 10.425], [5.79, 8.009, 18.194], [1.759, 9.77, 23.769], [1.76, 6.272, 23.773], [7.046, 4.804, 16.364], [4.199, 4.64, 19.59], [1.757, 2.769, 23.769], [1.717, 4.458, 14.918], [8.327, 6.568, 19.334], [3.97, 0.93, 19.62], [4.891, 5.172, 17.721], [1.407, 2.65, 16.139], [4.886, 2.76, 20.018], [0.228, 6.254, 20.098], [4.164, 4.522, 21.759], [2.537, 1.648, 18.514], [9.414, 4.527, 21.758], [2.91, 8.02, 23.344], [5.32, 9.78, 20.129], [0.084, 9.872, 20.169], [9.417, 8.02, 21.76], [8.293, 9.447, 19.22], [2.906, 1.02, 23.342], [6.685, 1.022, 21.956], [1.573, 6.075, 18.303], [0.324, 9.77, 22.24], [5.575, 6.271, 22.244], [4.286, 7.95, 19.539], [9.679, 8.084, 19.656], [9.41, 1.026, 21.757], [1.439, 4.522, 21.955], [9.45, 9.774, 23.708], [9.448, 2.774, 23.709], [2.402, 4.224, 18.752], [9.452, 6.272, 23.715], [9.664, 9.375, 15.391], [5.483, 6.224, 20.096], [6.898, 6.152, 17.908], [9.268, 4.71, 19.645], [6.689, 4.523, 21.953], [4.122, 9.896, 14.996], [7.63, 4.191, 18.746], [5.498, 1.261, 12.101], [4.16, 1.021, 21.759], [7.011, 6.271, 23.772], [4.201, 9.772, 23.717], [1.817, 10.149, 16.744], [6.546, 9.966, 18.29], [8.156, 1.022, 23.341], [2.969, 6.422, 19.725], [4.201, 6.269, 23.712], [8.16, 8.021, 23.343], [1.444, 8.021, 21.953], [2.906, 4.519, 23.343], [7.008, 2.774, 23.77], [6.691, 8.02, 21.955], [5.571, 2.773, 22.243], [7.01, 9.77, 23.77], [9.253, 0.862, 19.574], [10.304, 2.772, 20.001], [5.572, 9.77, 22.244], [5.518, 2.546, 16.146], [7.429, 1.296, 18.88], [0.321, 2.772, 22.24], [7.224, 10.259, 16.457], [8.158, 4.522, 23.343], [1.435, 1.021, 21.952], [0.989, 2.794, 18.101], [0.323, 6.272, 22.243], [2.794, 9.553, 19.334], [5.126, 4.564, 15.793], [4.166, 8.027, 21.762], [4.198, 2.771, 23.712], [7.066, 6.797, 13.091], [5.586, 10.131, 13.449], [3.625, 1.273, 16.142], [7.933, 7.444, 16.725], [3.081, 7.886, 17.53], [0.135, 0.738, 15.381], [10.003, 1.379, 17.78], [0.868, 5.299, 11.601], [3.348, 7.698, 15.241], [4.968, 6.391, 14.912], [8.061, 8.864, 15.705], [7.736, 4.896, 13.72], [8.834, 3.566, 13.874], [7.496, 2.639, 17.004], [3.51, 3.635, 14.895], [1.95, 5.832, 16.335], [8.778, 2.352, 15.185], [7.096, 8.665, 14.242], [2.186, 6.201, 13.735], [10.479, 4.668, 18.019], [4.841, 0.513, 17.88]]}, "structure_after_r2SCAN": {"cell_angstrom": [10.5, 10.5, 29.0], "elements": "O Si O Si O O O Si Si Si Si O O O O O O O Si O O O O O O O O Si Si O O O Si Si Si Si O O O O O Si O Si Si O O Si O O O Si Si Si O O Si O O O O O O O O O O Si Si O O Si O O O O Hf O Hf O Hf O O O O O O O Hf O O O O Hf O Hf Hf Hf Hf Hf O O O O O O O O Hf Hf O O O O O O O O Hf Hf O O Hf O Hf O O Hf O Hf O Hf O O Hf O Hf O Hf Hf O Hf O O Ho Ho Ho O O Ho O O Ho O Ge O Ge Ho O O O O O O O", "tags": "111000110111011110001100110111010010110011110001111000000001000001000001122112111111121221121221221122221211112111222112122222222112112122121122111111111111111111111", "positions_angstrom": [[10.552, 4.204, 13.806], [2.054, 9.316, 17.538], [6.237, 2.467, 9.638], [8.991, 2.382, 6.33], [5.299, 9.043, 7.23], [9.316, 6.219, 5.244], [0.74, 8.309, 17.818], [9.441, 2.259, 10.981], [4.609, 7.704, 7.812], [0.346, 4.74, 10.105], [5.176, 2.345, 10.895], [2.045, 0.133, 10.65], [9.418, 9.768, 7.592], [0.463, 1.935, 11.38], [7.134, 5.288, 9.764], [4.723, 8.65, 12.133], [4.363, 5.185, 9.445], [3.86, 3.095, 8.118], [1.38, 1.75, 6.689], [6.755, 5.609, 5.237], [1.555, 0.718, 13.438], [4.683, 7.912, 9.417], [10.026, 8.776, 5.243], [5.055, 3.831, 5.978], [5.366, 3.885, 11.443], [8.584, 1.258, 10.029], [8.08, 2.36, 7.684], [4.388, 7.606, 10.969], [1.69, 6.631, 12.032], [0.724, 7.882, 12.208], [10.437, 7.407, 7.442], [8.59, 2.516, 12.322], [5.292, 5.45, 5.91], [2.692, 6.386, 6.261], [2.771, 1.032, 9.469], [8.342, 5.941, 8.87], [5.504, 6.421, 11.363], [9.871, 5.854, 9.45], [0.071, 2.704, 6.603], [8.96, 0.892, 5.626], [1.766, 4.249, 9.482], [1.045, 0.525, 11.919], [9.712, 3.599, 10.138], [9.955, 8.58, 11.45], [9.948, 10.167, 6.094], [8.339, 5.241, 7.429], [8.464, 3.611, 5.411], [7.423, 1.601, 8.946], [8.6, 7.817, 11.783], [10.171, 10.113, 11.97], [2.891, 7.018, 11.02], [4.161, 2.634, 6.596], [5.199, 0.071, 7.744], [8.218, 5.172, 5.81], [0.951, 0.298, 6.091], [2.693, 2.35, 5.924], [10.4, 7.28, 5.811], [2.547, 5.174, 7.354], [3.906, 0.121, 8.723], [10.299, 8.67, 9.85], [8.208, 7.57, 8.711], [5.4, 6.366, 7.277], [3.919, 6.022, 5.227], [6.625, 0.3, 8.452], [1.715, 1.569, 8.253], [3.628, 2.123, 10.382], [4.995, 1.237, 6.618], [9.597, 8.398, 8.442], [3.162, 4.442, 8.682], [3.12, 7.67, 7.155], [1.366, 6.71, 5.41], [5.661, 5.084, 10.411], [5.813, 8.196, 17.738], [1.764, 9.987, 23.336], [1.765, 6.489, 23.34], [7.092, 4.95, 16.005], [4.223, 4.834, 19.165], [1.762, 2.986, 23.336], [1.811, 4.556, 14.592], [8.336, 6.76, 18.966], [4.019, 1.138, 19.205], [4.918, 5.324, 17.306], [1.523, 2.798, 15.824], [4.937, 2.969, 19.603], [0.252, 6.473, 19.676], [4.169, 4.739, 21.326], [2.506, 1.851, 18.27], [9.418, 4.744, 21.325], [2.914, 8.238, 22.912], [5.364, 9.969, 19.697], [0.086, 10.068, 19.746], [9.422, 8.237, 21.327], [8.328, 9.644, 18.721], [2.911, 1.237, 22.909], [6.69, 1.24, 21.523], [1.604, 6.274, 17.894], [0.328, 9.987, 21.806], [5.579, 6.488, 21.811], [4.314, 8.156, 19.095], [9.694, 8.287, 19.206], [9.415, 1.243, 21.324], [1.444, 4.739, 21.522], [9.455, 9.991, 23.274], [9.453, 2.991, 23.276], [2.413, 4.425, 18.402], [9.457, 6.489, 23.282], [9.758, 9.545, 15.156], [5.51, 6.433, 19.659], [6.92, 6.328, 17.532], [9.298, 4.923, 19.228], [6.694, 4.74, 21.52], [4.174, 9.993, 14.747], [7.646, 4.383, 18.386], [5.563, 1.303, 12.016], [4.165, 1.238, 21.326], [7.016, 6.488, 23.339], [4.206, 9.99, 23.284], [1.842, 10.432, 16.419], [6.547, 10.162, 17.846], [8.16, 1.239, 22.908], [3.008, 6.633, 19.289], [4.206, 6.486, 23.28], [8.165, 8.238, 22.91], [1.449, 8.238, 21.52], [2.911, 4.736, 22.91], [7.012, 2.991, 23.337], [6.696, 8.237, 21.522], [5.575, 2.99, 21.81], [7.015, 9.987, 23.337], [9.252, 1.048, 19.162], [10.31, 2.983, 19.6], [5.577, 9.988, 21.811], [5.571, 2.677, 15.775], [7.421, 1.473, 18.485], [0.326, 2.989, 21.807], [7.226, 10.397, 16.015], [8.163, 4.739, 22.91], [1.44, 1.238, 21.52], [1.016, 3.0, 17.755], [0.328, 6.49, 21.81], [2.831, 9.74, 18.938], [5.196, 4.66, 15.394], [4.171, 8.244, 21.329], [4.202, 2.988, 23.278], [7.084, 6.826, 12.942], [5.679, 10.163, 13.283], [3.624, 1.424, 15.699], [8.051, 7.569, 16.392], [3.117, 8.114, 17.093], [0.148, 0.94, 15.149], [10.031, 1.576, 17.406], [0.861, 5.355, 11.513], [3.503, 7.809, 14.853], [5.144, 6.522, 14.533], [8.166, 8.998, 15.388], [7.783, 4.912, 13.406], [8.908, 3.634, 13.65], [7.511, 2.834, 16.684], [3.586, 3.728, 14.486], [2.125, 5.923, 15.995], [8.865, 2.491, 15.006], [7.192, 8.728, 13.96], [2.337, 6.304, 13.482], [10.51, 4.874, 17.603], [4.835, 0.712, 17.448]]}, "notes_on_the_results": {"known_limit": "Where our DFT code holds a lanthanide's 4f shell in the core, it uses pslibrary's PAW files with an added f projector. That projector was set by agreement with VASP, so a repeat in VASP isn't wholly independent. "}, "run_times": ["melt and quench of 2 cells with the learned potential PET-MAD, 64 runs (165 atoms): 2,125 to 6,753 s each on 4 vCPUs (AMD EPYC, Intel Xeon).", "r²SCAN relaxation in our DFT code, 128 runs (165 atoms): 125 to 867 s each on 16 vCPUs (AMD EPYC, Intel Xeon).", "HSE06 single point in our DFT code, 4 runs (165 atoms): 452 to 1,089 s each on 16 vCPUs (AMD EPYC, Intel Xeon)."]}